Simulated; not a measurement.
{"formula": "CrIr3", "space_group": "Pm-3m", "property": "magnetocrystalline anisotropy and orbital moments", "method": {"name": "r²SCAN with spin–orbit coupling, by second variation with a local stand-in for r²SCAN's exchange–correlation kernel in the spins' response", "program": "dft", "known_error": "We haven't tested its orbital moments against measurements."}, "notes": ["Orbital moments are means over a site's atoms, within atomic spheres, in second variation, and positive where parallel to the atom's spin.", "The finest k-mesh has 686 points, with 44 empty bands and a smearing of 0.1 eV.", "The remaining notes are on the crystal's structure and ground state.", "r²SCAN can give a metal moments that are too large, or that the real one lacks, and can choose the wrong order."], "structure": {"cell": {"a": 3.806}, "sites": [["Cr", "1a", 0, 0, 0], ["Ir", "3c", 0, 0.5, 0.5]], "relaxed_in": "r²SCAN", "starting_structure": "a calculated one from the Materials Project"}, "values": {"anisotropy_constant_MJ_per_m3": null, "spin_magnetisation_T": 0.26, "orbital_moments_μB": {"spins along a": {"Cr": 0.055, "Ir": 0.072}}}, "ground_state": {"method": "r²SCAN", "program": "dft", "energy_above_hull_meV_per_atom": 0, "magnetic_order": "ferromagnetic"}, "notes_on_the_results": {"notes": ["Spin–orbit coupling is added to the collinear state by second variation. In r²SCAN the spin moments within atomic spheres are Cr 2.31, Ir −0.36 μB.", "The crystal and its order are cubic, so to second order in the coupling no direction is favoured. The fourth-order constant that is left isn't calculated. In a metal it is usually some hundredths of a MJ/m³, but can be much more where an atom has a large orbital moment."]}, "run_times": {"this_property": ["r²SCAN single point with force-theorem magnetic anisotropy (4 atoms, 686 k-points, spin-polarised): 29 s on 4 vCPUs (AMD EPYC)."]}}